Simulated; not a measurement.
{"formula": "CuMgF6", "space_group": "P312", "property": "band gap", "method": {"name": "HSE06, without phonons or spin–orbit coupling", "program": "dft", "known_error": "In our tests on 44 magnetic insulators of 3d metals, HSE06 missed the measured gap, mostly an edge of absorption, by 0.7 eV on average, and was usually too wide."}, "notes": ["The least direct gap is taken within one spin.", "HSE06's band edges were sought on its k-mesh, at points where the ground state's bands lie at or near their edges, and where its own levels pointed to a narrower gap. So a place that symmetry doesn't fix is usually taken from those bands, and is only rough.", "HSE06 can hold up moments and open a false gap in a compound of more than divalent copper that is really a metal.", "Coordinates of k are in the reciprocal axes of the conventional cell.", "The remaining notes are on the crystal's structure and ground state.", "r²SCAN can choose the wrong magnetic order, or give one to a crystal that really has none."], "caution": "The crystal's structure or ground state is in some doubt; see the notes after the results.", "values": {"band_gap_eV": 1.71, "gap_type": "indirect", "valence_top_at": "A", "conduction_bottom_at": "near k = (0.5, −0.25, 0.43)", "least_direct_gap_eV": 1.8, "least_direct_gap_at": "near k = (0.17, 0.17, 0.34)", "sizes_of_the_largest_moments_within_atomic_spheres_μB": {"Cu": 0.58, "F": 0.14}}, "structure": {"cell": {"a": 4.725, "c": 4.505}, "sites": [["Cu", "1a", 0, 0, 0], ["Mg", "1d", "1/3", "2/3", 0.5], ["F", "6l", 0.0008, 0.3137, 0.2362]], "relaxed_in": "r²SCAN", "starting_structure": "a calculated one from the Alexandria database"}, "ground_state": {"method": "r²SCAN", "program": "dft", "energy_above_hull_meV_per_atom": 103, "band_gap_eV": 0.2, "magnetic_order": "ferromagnetic"}, "notes_on_the_results": {"notes": ["Both edges belong to the majority spin.", "The remaining notes are on the crystal's structure and ground state.", "A distortion to a lower symmetry strains the crystal by up to 2.1% and shifts atoms by up to 0.06 Å, which is averaged out in the structure that is given."]}, "run_times": {"this_property": ["HSE06 single point with band energies, 2 runs (8 atoms, 90 k-points, spin-polarised): 25 s (bands at 14 k-points) and 29 s (bands at 8 k-points) on 16 vCPUs (AMD EPYC)."]}}